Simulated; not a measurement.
{"series": "XPS lines: Si on the C site of 4H-SiC in a stack of SiO₂ on the polar faces of 4H-SiC, by its depth at interface 1, the Si face, (0001), of 4H-SiC under SiO₂", "what_changes": "its depth. The atom with the hole differs too, as each member says", "about": "These values are gathered from the members' own records, and the series may have further members that aren't given here. A pair of members is compared in the methods that have both. The methods disagree on it if two put it in opposite orders, each by more than any stated margin, and it's otherwise too close to tell if one is within that margin. Signs are counted likewise. A percentage is null where the mean size is within the margin. Agreement between methods doesn't show that they're right.", "quantities": [{"quantity": "the change that the defect makes in an atom's C 1s binding energy, in eV, with the defect in charge 0", "methods_and_checks": ["XPS binding energies by ΔSCF in VASP 6.6.1, with plane waves to 420 eV and PAW potentials, in the screened hybrid HSE06, the meta-GGA r²SCAN and the GGA PBEsol, each self-consistent. A binding energy is the total energy with one core electron taken from one atom, less the ground state's, with the atoms held. The valence electrons relax about the hole. The hole is spherical and has no spin, and the other core electrons are frozen, so there are no multiplets, spin–orbit splittings, satellites or widths. The structures were relaxed beforehand in our DFT code's HSE06. The runs have the one k-point (¼, ¼, ¼). The electron leaves the cell, and the hole's periodic images are removed by this study's own solution of Komsa and Pasquarello's model, with the layers' calculated optical permittivities. That leaves a lone hole at its nearest interface, with the thick layer on each side going on for ever, and with any layer of under 8.5 Å between them as it is. No layer has free carriers. The defect has the lowest form that a search found near its site, from starts that were built by rule or proposed by learned potentials. It's named as it was built, and its bonds show what it became. Only a few of the added and near atoms have a hole. Most near ones were picked for a bond to an added atom or for the largest change of their potential in our DFT code, so they aren't typical. Each charge has the spin that a search for lower electronic states found in our DFT code, and keeps it with the hole. Of the charges that stayed at the defect, those given are up to three that HSE06 has lowest as the Fermi level crosses the gap of 4H-SiC, with the one at its top, and the neutral one of a bare O vacancy. None under −4 was tried, and those over +4 only for some impurities and added protons. The defect's own images are removed by that model too, with static permittivities, and its cell is lined up with the clean stack at the far atoms. Each binding energy is calculated as a difference from the same line in a gas, and put on an absolute scale by the measured C 1s at 290.91 eV in CH₄ (as given in Huang, J. Chem. Theory Comput., 20, 7990, 2024). A shift uses no measured value. The valence edge of 4H-SiC is its bulk's, at the layer's middle in the clean stack, in each functional's own bands, and a crystal's includes spin–orbit coupling. Its distance from this cell's last filled level is our DFT code's, with r²SCAN's for PBEsol. A measurement from the Fermi level is higher by that level's height over the edge. Against measurements, this study's HSE06 values (r²SCAN's at metals) were off on average by 0.32 eV (28.4%) in 55 shifts of atoms at interfaces or defects (with the right sign in 50 of the 51 of 0.3 eV or more), 0.33 eV (12.1%) in 16 shifts between layers (with the right sign in 16 of the 16 of 0.3 eV or more) and 0.42 eV (42% of a typical shift of 1 eV) in 38 lines counted from another element's or from a metal's Fermi level. Our marks are 25% with nine right signs in ten for each of the first two groups, and 0.5 eV for the third. By those, the first misses. Without GeO₂'s values, whose miss led us to change Ge's PAW file, the first group was 0.29 eV (26.6%) off, and the first misses. 49 more measured values have no calculated one. A measured peak's assignment to a bonding is itself often inferred, and some were measured on another shell, as Ga's and Ge's 3d. As a test of the frozen core, HSE06's shifts between gas molecules were set against all-electron ΔSCF in PySCF: C 1s was, on average over 6 shifts, 0.09 eV (2%) off, mostly too large. Each value is one atom's, in one small model, and atoms of one bonding differ by a few tenths of an eV in a glass. The core is frozen but for the hole."], "members": [{"member": "Si in place of C (an antisite) (built at C102), 6.4 Å into the 4H-SiC from interface 1: C104, 3.1 Å from the defect's centre, with bonds to four Si", "HSE06": -0.05, "r²SCAN": -0.05, "PBEsol": -0.05}, {"member": "Si in place of C (an antisite) (built at C162), 1.1 Å into the 4H-SiC from interface 1: C164, 3.2 Å from the defect's centre, with bonds to four Si", "HSE06": -0.09, "r²SCAN": -0.09, "PBEsol": -0.08}], "agreement": {"margin": 0.1, "all methods": {"on_each_member's_sign": {"agree": 0, "disagree": 0, "too_close_to_tell": 2}, "on_each_pair's_order": {"agree": 0, "disagree": 0, "too_close_to_tell": 1}}, "r²SCAN against HSE06": {"on_each_member's_sign": {"agree": 0, "disagree": 0, "too_close_to_tell": 2}, "on_each_pair's_order": {"agree": 0, "disagree": 0, "too_close_to_tell": 1}, "mean_difference": 0.0, "mean_absolute_difference_as_percent_of_the_mean_size": null, "mean_absolute_difference_in_changes_between_members_as_percent_of_their_mean_size": null}, "PBEsol against HSE06": {"on_each_member's_sign": {"agree": 0, "disagree": 0, "too_close_to_tell": 2}, "on_each_pair's_order": {"agree": 0, "disagree": 0, "too_close_to_tell": 1}, "mean_difference": 0.005, "mean_absolute_difference_as_percent_of_the_mean_size": null, "mean_absolute_difference_in_changes_between_members_as_percent_of_their_mean_size": null}}}, {"quantity": "the change that the defect makes in an atom's Si 2p binding energy, in eV, with the defect in charge 0", "methods_and_checks": ["XPS binding energies by ΔSCF in VASP 6.6.1, with plane waves to 420 eV and PAW potentials, in the screened hybrid HSE06, the meta-GGA r²SCAN and the GGA PBEsol, each self-consistent. A binding energy is the total energy with one core electron taken from one atom, less the ground state's, with the atoms held. The valence electrons relax about the hole. The hole is spherical and has no spin, and the other core electrons are frozen, so there are no multiplets, spin–orbit splittings, satellites or widths. The structures were relaxed beforehand in our DFT code's HSE06. The runs have the one k-point (¼, ¼, ¼). The electron leaves the cell, and the hole's periodic images are removed by this study's own solution of Komsa and Pasquarello's model, with the layers' calculated optical permittivities. That leaves a lone hole at its nearest interface, with the thick layer on each side going on for ever, and with any layer of under 8.5 Å between them as it is. No layer has free carriers. The defect has the lowest form that a search found near its site, from starts that were built by rule or proposed by learned potentials. It's named as it was built, and its bonds show what it became. Only a few of the added and near atoms have a hole. Most near ones were picked for a bond to an added atom or for the largest change of their potential in our DFT code, so they aren't typical. Each charge has the spin that a search for lower electronic states found in our DFT code, and keeps it with the hole. Of the charges that stayed at the defect, those given are up to three that HSE06 has lowest as the Fermi level crosses the gap of 4H-SiC, with the one at its top, and the neutral one of a bare O vacancy. None under −4 was tried, and those over +4 only for some impurities and added protons. The defect's own images are removed by that model too, with static permittivities, and its cell is lined up with the clean stack at the far atoms. Each binding energy is calculated as a difference from the same line in a gas, and put on an absolute scale by the measured Si 2p at 107.3 eV in SiH₄ (as given in Ozaki, arXiv:1607.05544, 2016). A shift uses no measured value. The valence edge of 4H-SiC is its bulk's, at the layer's middle in the clean stack, in each functional's own bands, and a crystal's includes spin–orbit coupling. Its distance from this cell's last filled level is our DFT code's, with r²SCAN's for PBEsol. A measurement from the Fermi level is higher by that level's height over the edge. Against measurements, this study's HSE06 values (r²SCAN's at metals) were off on average by 0.32 eV (28.4%) in 55 shifts of atoms at interfaces or defects (with the right sign in 50 of the 51 of 0.3 eV or more), 0.33 eV (12.1%) in 16 shifts between layers (with the right sign in 16 of the 16 of 0.3 eV or more) and 0.42 eV (42% of a typical shift of 1 eV) in 38 lines counted from another element's or from a metal's Fermi level. Our marks are 25% with nine right signs in ten for each of the first two groups, and 0.5 eV for the third. By those, the first misses. Without GeO₂'s values, whose miss led us to change Ge's PAW file, the first group was 0.29 eV (26.6%) off, and the first misses. 49 more measured values have no calculated one. A measured peak's assignment to a bonding is itself often inferred, and some were measured on another shell, as Ga's and Ge's 3d. Of the shifts in the first two groups, Si's 36 were 0.20 eV (10.8%) off. As a test of the frozen core, HSE06's shifts between gas molecules were set against all-electron ΔSCF in PySCF: Si 2p was, on average over 5 shifts, 0.26 eV (12%) too large. Each value is one atom's, in one small model, and atoms of one bonding differ by a few tenths of an eV in a glass. The core is frozen but for the hole."], "members": [{"member": "Si in place of C (an antisite) (built at C102), 6.4 Å into the 4H-SiC from interface 1: Si117, bonded to the added Si, with bonds to three C and one Si", "HSE06": -0.74, "r²SCAN": -0.75, "PBEsol": -0.68}, {"member": "Si in place of C (an antisite) (built at C162), 1.1 Å into the 4H-SiC from interface 1: Si169, bonded to the added Si, with bonds to two C, one O and one Si", "HSE06": -0.73, "r²SCAN": -0.75, "PBEsol": -0.68}], "agreement": {"margin": 0.1, "all methods": {"on_each_member's_sign": {"agree": 2, "disagree": 0}, "on_each_pair's_order": {"agree": 0, "disagree": 0, "too_close_to_tell": 1}}, "r²SCAN against HSE06": {"on_each_member's_sign": {"agree": 2, "disagree": 0}, "on_each_pair's_order": {"agree": 0, "disagree": 0, "too_close_to_tell": 1}, "mean_difference": -0.015, "mean_absolute_difference_as_percent_of_the_mean_size": 2.0, "mean_absolute_difference_in_changes_between_members_as_percent_of_their_mean_size": null}, "PBEsol against HSE06": {"on_each_member's_sign": {"agree": 2, "disagree": 0}, "on_each_pair's_order": {"agree": 0, "disagree": 0, "too_close_to_tell": 1}, "mean_difference": 0.055, "mean_absolute_difference_as_percent_of_the_mean_size": 7.5, "mean_absolute_difference_in_changes_between_members_as_percent_of_their_mean_size": null}}}, {"quantity": "the added atom's Si 2p binding energy from the valence edge of 4H-SiC, in eV, with the defect in charge 0", "methods_and_checks": ["XPS binding energies by ΔSCF in VASP 6.6.1, with plane waves to 420 eV and PAW potentials, in the screened hybrid HSE06, the meta-GGA r²SCAN and the GGA PBEsol, each self-consistent. A binding energy is the total energy with one core electron taken from one atom, less the ground state's, with the atoms held. The valence electrons relax about the hole. The hole is spherical and has no spin, and the other core electrons are frozen, so there are no multiplets, spin–orbit splittings, satellites or widths. The structures were relaxed beforehand in our DFT code's HSE06. The runs have the one k-point (¼, ¼, ¼). The electron leaves the cell, and the hole's periodic images are removed by this study's own solution of Komsa and Pasquarello's model, with the layers' calculated optical permittivities. That leaves a lone hole at its nearest interface, with the thick layer on each side going on for ever, and with any layer of under 8.5 Å between them as it is. No layer has free carriers. The defect has the lowest form that a search found near its site, from starts that were built by rule or proposed by learned potentials. It's named as it was built, and its bonds show what it became. Only a few of the added and near atoms have a hole. Most near ones were picked for a bond to an added atom or for the largest change of their potential in our DFT code, so they aren't typical. Each charge has the spin that a search for lower electronic states found in our DFT code, and keeps it with the hole. Of the charges that stayed at the defect, those given are up to three that HSE06 has lowest as the Fermi level crosses the gap of 4H-SiC, with the one at its top, and the neutral one of a bare O vacancy. None under −4 was tried, and those over +4 only for some impurities and added protons. The defect's own images are removed by that model too, with static permittivities, and its cell is lined up with the clean stack at the far atoms. Each binding energy is calculated as a difference from the same line in a gas, and put on an absolute scale by the measured Si 2p at 107.3 eV in SiH₄ (as given in Ozaki, arXiv:1607.05544, 2016). A shift uses no measured value. The valence edge of 4H-SiC is its bulk's, at the layer's middle in the clean stack, in each functional's own bands, and a crystal's includes spin–orbit coupling. Its distance from this cell's last filled level is our DFT code's, with r²SCAN's for PBEsol. A measurement from the Fermi level is higher by that level's height over the edge. Against measurements, this study's HSE06 values (r²SCAN's at metals) were off on average by 0.32 eV (28.4%) in 55 shifts of atoms at interfaces or defects (with the right sign in 50 of the 51 of 0.3 eV or more), 0.33 eV (12.1%) in 16 shifts between layers (with the right sign in 16 of the 16 of 0.3 eV or more) and 0.42 eV (42% of a typical shift of 1 eV) in 38 lines counted from another element's or from a metal's Fermi level. Our marks are 25% with nine right signs in ten for each of the first two groups, and 0.5 eV for the third. By those, the first misses. Without GeO₂'s values, whose miss led us to change Ge's PAW file, the first group was 0.29 eV (26.6%) off, and the first misses. 49 more measured values have no calculated one. A measured peak's assignment to a bonding is itself often inferred, and some were measured on another shell, as Ga's and Ge's 3d. Of the shifts in the first two groups, Si's 36 were 0.20 eV (10.8%) off. As a test of the frozen core, HSE06's shifts between gas molecules were set against all-electron ΔSCF in PySCF: Si 2p was, on average over 5 shifts, 0.26 eV (12%) too large. Each value is one atom's, in one small model, and atoms of one bonding differ by a few tenths of an eV in a glass. The core is frozen but for the hole."], "members": [{"member": "Si in place of C (an antisite) (built at C102), 6.4 Å into the 4H-SiC from interface 1: Si283, added, with bonds to four Si", "HSE06": 96.12, "r²SCAN": 96.43, "PBEsol": 96.95}, {"member": "Si in place of C (an antisite) (built at C162), 1.1 Å into the 4H-SiC from interface 1: Si283, added, with bonds to four Si", "HSE06": 96.49, "r²SCAN": 96.79, "PBEsol": 97.27}], "agreement": {"margin": 0.1, "all methods": {"on_each_member's_sign": {"agree": 2, "disagree": 0}, "on_each_pair's_order": {"agree": 1, "disagree": 0}}, "r²SCAN against HSE06": {"on_each_member's_sign": {"agree": 2, "disagree": 0}, "on_each_pair's_order": {"agree": 1, "disagree": 0}, "mean_difference": 0.305, "mean_absolute_difference_as_percent_of_the_mean_size": 0.3, "mean_absolute_difference_in_changes_between_members_as_percent_of_their_mean_size": 2.7}, "PBEsol against HSE06": {"on_each_member's_sign": {"agree": 2, "disagree": 0}, "on_each_pair's_order": {"agree": 1, "disagree": 0}, "mean_difference": 0.805, "mean_absolute_difference_as_percent_of_the_mean_size": 0.8, "mean_absolute_difference_in_changes_between_members_as_percent_of_their_mean_size": 13.5}}}]}